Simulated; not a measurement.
{"title": "On amorphous HfO₂ with 6.7 F per nm², AlCl₂(CH₃) hands one Cl to one Hf atom, and leaves with one of the surface's halogen atoms", "sort": "barrier of a ligand exchange", "process": "A model of a step in thermal atomic layer etching. Materials and reagents are varied systematically, so this pair needn't be a known or workable etch.", "equation": "F* + AlCl₂(CH₃) → Cl* + AlFCl(CH₃)", "notation": "A star marks what is bound to the surface. Each gas is the one written molecule, though some would condense or form dimers, as those of Al and Ga do strongly.", "surface": "amorphous HfO₂ with 6.7 F per nm². The reacting atom is one of the top Hf atoms, chosen for its bonds to F. It starts with 5 F and 1 O as neighbours, of which 1 F is terminal. Only paths that hand the ligand to that atom were searched. A deeper search found a form 0.21 eV lower in r²SCAN+rVV10, from which no path was sought.", "series": [{"series": "On fluorides and fluorinated surfaces, AlCl₂(CH₃) hands one Cl to a metal atom, and leaves with one of the surface's halogen atoms", "what_changes": "the surface", "here": "amorphous HfO₂ with 6.7 F per nm²"}, {"series": "On amorphous HfO₂ with 6.7 F per nm², a reagent hands one Cl to one Hf atom, and leaves with one of the surface's halogen atoms", "what_changes": "the reagent", "here": "AlCl₂(CH₃)"}, {"series": "On amorphous HfO₂ with 6.7 F per nm², a compound of Al hands one Cl to one Hf atom, and leaves with one of the surface's halogen atoms", "what_changes": "the ligands that stay", "here": "AlCl₂(CH₃)"}], "method": {"slab": "The slab was cut from a glass that the learned potential PET-MAD-S 1.6 quenched from the melt, and that r²SCAN+rVV10 relaxed to zero stress. Its lower part is held, and carries three split water molecules. That potential placed the water, and annealed the slab, and r²SCAN+rVV10 then chose among several forms. The top's F atoms took the places of the hydroxyls from four split water molecules. For this record DFT relaxed all but the 49 held atoms of the slab's 97 (Hf₂₈H₆O₅₅F₈), in a periodic cell of 11.05 by 10.82 Å at 92° (1.19 nm²) that is 32.5 Å high.", "dft": "Plane-wave PAW DFT, with a cutoff of 570 eV (around which the plane waves fade out), the Γ point alone, Gaussian smearing of 0.02 eV and a dipole correction. Each gas is one molecule in a box, at the same cutoff. Structures were converged on r²SCAN+rVV10's own forces, to 0.03 eV/Å unless a doubt says otherwise, by our optimiser, in which a learned potential only chooses the next point. Each energy is then a single point with a search for lower electronic states, magnetic ones included. The values in HSE06-D3(BJ), rev-vdW-DF2, RPBE and ωB97M-V are such single points on r²SCAN+rVV10's structures, and not those methods' own minima or saddles. RPBE has no dispersion term, so can put a state that dispersion binds, as it does a large adsorbed molecule, far too high.", "search": "Paths were searched with the potential PET-MAD (PET-MAD-S 1.6, learned from r²SCAN without spin), with D3(BJ) added. From 22 choices of reacting atoms it relaxed 224 poses with the bonds half made, tried to climb from 44 of them to saddles, and drove the bonds from 20 other starts, and found 21 paths, repeats included. The choices were of these sorts: Al goes to a terminal F of the same Hf atom; Al goes to a bridging F of the same Hf atom; Al goes to a bridging F that isn't bonded to that Hf atom. 7 of the lowest paths were then tried in DFT. The record gives one that runs downhill from the gas if there is one, and otherwise the lowest, preferring those without side reactions. Each saddle has a negative curvature in DFT, and was followed down on both sides. A lower path, or another reaction altogether, may exist. Any barrier between the gas and the path's start wasn't searched for in DFT. Where a path's products lie above its saddle, it was ranked mostly by their energy in the potential. The potential also searched for deeper bound states, from about 30 starts in which the ligand had already passed. DFT relaxed the adsorbed complex from a given start, which was adapted from a like gas's structure on this face. DFT relaxed the deeper bound state itself from a given start, which was adapted from a like gas's structure on this face.", "zero_point_terms": "They are harmonic, from the vibrations of 14 atoms at and around the reacting bonds, with all the others held.", "warnings": "The optimiser's points go through the program's interface for dynamics, which can warn of a trajectory's energy whenever the search jumps to an unrelated structure. A real change of electronic state at a given structure shows against its single point, and is then listed as a doubt."}, "known_errors": ["This sort missed our check against the temperatures at which chlorosilanes begin to exchange Cl for F on fluoride powders, which tests only an order. Over 14 cases, the path's highest point over the free reagent in r²SCAN+rVV10 put 16 of 22 like pairs (73%) in the measured order, where the mark was 75% and chance gives 50%. No other reagent or sort of surface was tested. Si(CH₃)₄, which doesn't react, lay above SiCl₄ on 5 of the 5 fluorides that have both values, where the mark was 5 of 6. No single step's measured barrier was found.", "A search with twice the effort and another seed led DFT to a highest saddle or a product over 0.1 eV lower in 8 of 28 repeated cases (by up to 1.19 eV), and to another sort of outcome in 3. On bare oxides alone, it found a lower one in 4 of 7. A finer k-mesh changed 14 cases' energies by 0.003 eV on average (0.4% of their mean size), and by at most 0.01.", "Molecules and crystals passed our check of the changes between like cases, against measured or tabulated enthalpies, which include the vibrations that these energies lack. r²SCAN+rVV10's mean errors, with their shares of the enthalpies' mean size, were 0.17 eV (5%) for 19 sublimations of halides, 0.10 eV (9%) for 13 gaseous dimers and adducts, 0.31 eV (33%) for 9 gas reactions that each exchange two to four F for Cl (half of it from InF₃ alone) and 0.33 eV (35%) for 4 reactions that form gaseous acetylacetonates. In the first two groups its values mostly lie above the enthalpies. On r²SCAN+rVV10's structures the four shares were 4, 8, 50 and 52% in HSE06-D3(BJ); 11, 10, 39 and 46% in rev-vdW-DF2; 43, 42, 41 and 53% in RPBE; 4, 5, 35 and 24% in ωB97M-V.", "Energies are electronic ones, extrapolated to no smearing, with no zero-point, thermal or entropy terms and no spin–orbit coupling. They hold for this slab and coverage, and the slab's size wasn't varied for this case."], "doubts": ["This is one patch of 1.2 nm² of one glass, whose sites differ from each other and from other patches'.", "Some of these results are doubtful; see the notes after them."], "reacting_bonds": {"site_and_mechanism": "Al goes to a terminal F of the same Hf atom", "bonds_to_form": ["Cl100–Hf55", "Al98–F97"], "bonds_to_break": ["Al98–Cl100"], "bonds_free_to_break_or_stay": ["F97–Hf55"]}, "outcome": "Three saddles were found on the path. This path's largest rise is from the adsorbed complex to the products apart. Off this path, a larger rise is the leaving molecule's desorption (with any later settling of the surface), after the exchange, from the most strongly bound state that was found.", "values": [{"quantity": "barrier", "definition": "The energy of saddle 1 less that of the adsorbed complex. It's the path's largest rise from a minimum to a later saddle. The path itself starts 0.60 eV above the latter, and no barrier between those two was calculated. Each method takes its own largest such value, among the sound states that it calculated, so in HSE06-D3(BJ) and rev-vdW-DF2 it's from the adsorbed complex to saddle 2; and in RPBE it's from the adsorbed complex to saddle 3.", "eV": {"r²SCAN+rVV10": 0.64, "HSE06-D3(BJ)": 0.82, "rev-vdW-DF2": 0.66, "RPBE": 0.67, "ωB97M-V": 0.68}, "agreement": "The slab's 4 methods with dispersion span 0.18 eV, or 28% of r²SCAN+rVV10's value.", "zero_point_term_to_add_eV": {"r²SCAN+rVV10": -0.01}}, {"quantity": "saddle's energy from the gas", "definition": "The energy of saddle 1 less that of the reactants apart. It's negative where the saddle lies below the gas's level. Each method takes its own largest such value, among the sound states that it calculated, so in HSE06-D3(BJ) and rev-vdW-DF2 it's from the reactants apart to saddle 2; and in RPBE it's from the reactants apart to saddle 3.", "eV": {"r²SCAN+rVV10": -1.72, "HSE06-D3(BJ)": -1.63, "rev-vdW-DF2": -1.33, "RPBE": -0.25, "ωB97M-V": -1.67}, "agreement": "The slab's 4 methods with dispersion agree on the sign, and span 0.39 eV, or 23% of r²SCAN+rVV10's value. RPBE, without dispersion, has the same sign as r²SCAN+rVV10.", "zero_point_term_to_add_eV": {"r²SCAN+rVV10": 0.05}}, {"quantity": "reverse barrier", "definition": "The energy of saddle 1 less that of the path's end. It's the largest such rise on the way back from the path's end. Each method takes its own largest such value, among the sound states that it calculated, so in HSE06-D3(BJ) and rev-vdW-DF2 it's from the path's end to saddle 2; and in RPBE it's from the path's end to saddle 3.", "eV": {"r²SCAN+rVV10": 0.38, "HSE06-D3(BJ)": 0.48, "rev-vdW-DF2": 0.36, "RPBE": 0.59, "ωB97M-V": 0.32}, "agreement": "The slab's 4 methods with dispersion span 0.16 eV, or 42% of r²SCAN+rVV10's value.", "zero_point_term_to_add_eV": {"r²SCAN+rVV10": -0.02}}, {"quantity": "largest rise", "definition": "Each method's own largest rise from one state to a later one, between the reactants and the products, among the path's states that it calculated. In r²SCAN+rVV10 it's from the adsorbed complex to the products apart.", "eV": {"r²SCAN+rVV10": 2.37, "HSE06-D3(BJ)": 2.41, "rev-vdW-DF2": 1.99, "RPBE": 0.99, "ωB97M-V": 2.33}, "agreement": "The slab's 4 methods with dispersion span 0.42 eV, or 18% of r²SCAN+rVV10's value.", "zero_point_term_to_add_eV": {"r²SCAN+rVV10": -0.06}}, {"quantity": "adsorption energy", "definition": "The energy of the adsorbed complex less that of the reactants apart. It's negative where the gas binds. That state is a chemically bound adduct, with Al98–F77 formed. Only places near the reacting sites were searched.", "eV": {"r²SCAN+rVV10": -2.36, "HSE06-D3(BJ)": -2.44, "rev-vdW-DF2": -1.99, "RPBE": -0.92, "ωB97M-V": -2.35}, "agreement": "The slab's 4 methods with dispersion agree on the sign, and span 0.45 eV, or 19% of r²SCAN+rVV10's value. RPBE, without dispersion, has the same sign as r²SCAN+rVV10.", "zero_point_term_to_add_eV": {"r²SCAN+rVV10": 0.06}}, {"quantity": "reaction energy", "definition": "The energy of the products apart less that of the reactants apart. It's negative where the step releases energy. The surface after was relaxed from this path's end, and may not be in its lowest form.", "eV": {"r²SCAN+rVV10": 0.01, "HSE06-D3(BJ)": -0.03, "rev-vdW-DF2": 0.0, "RPBE": 0.07, "ωB97M-V": -0.01}, "agreement": "The slab's 4 methods with dispersion lie on both sides of zero, and span 0.04 eV.", "zero_point_term_to_add_eV": {"r²SCAN+rVV10": 0.0}}, {"quantity": "reaction energy before anything leaves", "definition": "The energy of the path's end less that of the reactants apart.", "eV": {"r²SCAN+rVV10": -2.1, "HSE06-D3(BJ)": -2.11, "rev-vdW-DF2": -1.69, "RPBE": -0.83, "ωB97M-V": -1.99}, "agreement": "The slab's 4 methods with dispersion agree on the sign, and span 0.42 eV, or 20% of r²SCAN+rVV10's value. RPBE, without dispersion, has the same sign as r²SCAN+rVV10.", "zero_point_term_to_add_eV": {"r²SCAN+rVV10": 0.07}}, {"quantity": "desorption energy of what leaves", "definition": "The energy of the products apart less that of the path's end. It includes the surface's relaxation afterwards, and no barrier to it was searched for.", "eV": {"r²SCAN+rVV10": 2.11, "HSE06-D3(BJ)": 2.08, "rev-vdW-DF2": 1.69, "RPBE": 0.91, "ωB97M-V": 1.98}, "agreement": "The slab's 4 methods with dispersion agree on the sign, and span 0.42 eV, or 20% of r²SCAN+rVV10's value. RPBE, without dispersion, has the same sign as r²SCAN+rVV10.", "zero_point_term_to_add_eV": {"r²SCAN+rVV10": -0.07}}, {"quantity": "reaction energy once the surface has settled", "definition": "The same equation's energy, with the surface after in the lowest form that was found for the ligand on that atom. It was relaxed by DFT, at a cutoff of 570 eV throughout, and no path to it was calculated. This record's doubts don't cover that form. It counts from the lower form of the starting surface, and not from the path's own. Any moves count from a rebuilt surface, 0.21 eV below the prepared one in r²SCAN+rVV10, in which the Hf atom has 5 F and 1 O as neighbours. An O and an F beside that atom have traded sites.", "eV": {"r²SCAN+rVV10": -0.04, "rev-vdW-DF2": -0.08, "RPBE": 0.04, "HSE06-D3(BJ)": -0.13, "ωB97M-V": -0.06}, "agreement": "The slab's 4 methods with dispersion agree on the sign, and span 0.09 eV. RPBE, without dispersion, has the opposite sign to r²SCAN+rVV10."}, {"quantity": "energy of the deepest bound state that was found", "definition": "From the reactants apart. DFT relaxed it from a given start. The way into it wasn't calculated. In it the exchange is done, and the molecule that is to leave is still adsorbed. It has the bonds Hf55–Cl100 2.35, Hf73–Cl99 2.79, Hf74–F97 2.18, F77–Al98 1.76, F97–Al98 1.73, Al98–Cl99 2.19 and Al98–C101 1.91 Å.", "eV": {"r²SCAN+rVV10": -2.67, "HSE06-D3(BJ)": -2.7, "rev-vdW-DF2": -2.26, "RPBE": -1.29, "ωB97M-V": -2.63}, "agreement": "The slab's 4 methods with dispersion agree on the sign, and span 0.44 eV, or 16% of r²SCAN+rVV10's value. RPBE, without dispersion, has the same sign as r²SCAN+rVV10."}, {"quantity": "rise from that state", "definition": "The energy of the leaving gas and the surface after the step, less that state's. It is the leaving molecule's desorption (with any later settling of the surface), after the exchange, from the most strongly bound state that was found. It matters only if the molecule reaches that state. The other values count from the path's own states.", "eV": {"r²SCAN+rVV10": 2.68, "HSE06-D3(BJ)": 2.67, "rev-vdW-DF2": 2.26, "RPBE": 1.36, "ωB97M-V": 2.61}, "agreement": "The slab's 4 methods with dispersion span 0.42 eV, or 16% of r²SCAN+rVV10's value."}], "rate_constants": {"about": "log₁₀ of rates in s⁻¹ over one saddle at one site, by harmonic transition-state theory. Each takes its method's energies, and r²SCAN+rVV10's quantum vibrations of the atoms that the zero-point terms cover, with those under 50 cm⁻¹ raised to that. The spread is that of the methods with dispersion. It isn't the whole error, since tunnelling, other paths, anharmonic motion and the other atoms' entropy are left out. None is given where a barrier is too low for the theory, or from a molecule that the method binds by under 3kT. They haven't been checked against measurements, and aren't rates of growth or etching.", "tables": [{"of": "From the adsorbed complex over saddle 1. The molecule can desorb instead, so this doesn't rank gases by how readily they react. The products lie above this saddle, so the whole step can be far slower. In RPBE another of the path's rises is larger, so there the step can be slower than this.", "rates": [{"celsius": 150, "log10_per_second": {"r²SCAN+rVV10": 5.0, "HSE06-D3(BJ)": 3.1, "rev-vdW-DF2": 5.1, "RPBE": 7.5, "ωB97M-V": 4.6}, "spread_in_decades": 2.0}, {"celsius": 250, "log10_per_second": {"r²SCAN+rVV10": 6.4, "HSE06-D3(BJ)": 4.9, "rev-vdW-DF2": 6.5, "RPBE": 8.5, "ωB97M-V": 6.1}, "spread_in_decades": 1.6}, {"celsius": 350, "log10_per_second": {"r²SCAN+rVV10": 7.4, "HSE06-D3(BJ)": 6.1, "rev-vdW-DF2": 7.5, "RPBE": 9.1, "ωB97M-V": 7.1}, "spread_in_decades": 1.4}]}, {"of": "Backwards from the path's end over saddle 1. The molecule can desorb instead, so this doesn't rank gases by how readily they react. In RPBE another of the path's rises is larger, so there the step can be slower than this.", "rates": [{"celsius": 150, "log10_per_second": {"r²SCAN+rVV10": 8.3, "HSE06-D3(BJ)": 7.3, "rev-vdW-DF2": 9.0, "RPBE": 8.8, "ωB97M-V": 9.0}, "spread_in_decades": 1.7}, {"celsius": 250, "log10_per_second": {"r²SCAN+rVV10": 9.2, "HSE06-D3(BJ)": 8.4, "rev-vdW-DF2": 9.7, "RPBE": 9.5, "ωB97M-V": 9.8}, "spread_in_decades": 1.4}, {"celsius": 350, "log10_per_second": {"r²SCAN+rVV10": 9.8, "HSE06-D3(BJ)": 9.1, "rev-vdW-DF2": 10.2, "RPBE": 10.1, "ωB97M-V": 10.3}, "spread_in_decades": 1.2}]}]}, "notes": ["The bond Al98–F97 is already made at the path's start, so the reagent is chemically bound there, and any barrier to that bond's forming is unknown."], "states": {"about": "All of these are r²SCAN+rVV10's, unless a key names another method. An atom's number is its place in the cell, and a bonded neighbour is any atom within about 1.3 times the sum of the covalent radii, which at a saddle can be a mere contact. Energies count from the surface before the step, with any arriving gas far away. An imaginary wavenumber is from DFT's curvature along a direction that the optimiser's model gave, so its size is a lower limit. Stiff vibrations are the harmonic ones above 1300 cm⁻¹, of the atoms around the reacting bonds alone. A slab's gap and edges are those of the whole thin slab at its k-points, surface states and underside included, so they aren't the material's own. Where a molecule has no bound empty level, its LUMO is a state of its box. The dipole is the whole cell's, and is positive where its positive end is on top.", "in_order": [{"state": "the surface before the step", "is": "a minimum", "lengths_Å": {"F97–Hf55": 1.89}, "bonded_neighbours_Å": {"Hf55": "F97 1.89, F72 2.06, F96 2.09, F70 2.15, F94 2.16, O81 1.96", "F97": "Hf55 1.89"}, "bader_charges_e": {"Hf55": 2.81, "F97": -0.69}, "gap_eV": {"r²SCAN+rVV10": 4.34, "HSE06-D3(BJ)": 5.45}, "band_edges_from_the_vacuum_eV": {"r²SCAN+rVV10": {"highest_filled": -7.09, "lowest_empty": -2.74}, "HSE06-D3(BJ)": {"highest_filled": -7.78, "lowest_empty": -2.34}}, "dipole_e_Å": -0.4}, {"state": "the arriving gas", "is": "a molecule of AlCH₃Cl₂", "lengths_Å": {"Al98–Cl100": 2.09}, "stiff_vibrations_per_cm": [1441, 1443, 3030, 3098, 3125], "bonded_neighbours_Å": {"Al98": "C101 1.92, Cl100 2.09, Cl99 2.09", "Cl100": "Al98 2.09"}, "bader_charges_e": {"Al98": 2.39, "Cl100": -0.83}, "homo_lumo_gap_eV": {"r²SCAN+rVV10": 6.51, "HSE06-D3(BJ)": 7.2}}, {"state": "the adsorbed complex", "is": "a minimum off the path, the lowest that was found with the gas whole, which may lie at another site", "energy_eV": -2.36, "lengths_Å": {"Al98–Cl100": 2.23, "Al98–F77": 1.73, "Cl100–Hf73": 2.7}, "stiff_vibrations_per_cm": [1444, 1446, 3025, 3103, 3107], "bonded_neighbours_Å": {"Hf73": "O59 1.96, O63 2.02, O76 2.06, O66 2.13, O67 2.43, Cl100 2.70, Cl99 2.82", "F77": "Al98 1.73, Hf74 2.18", "Al98": "F77 1.73, C101 1.92, Cl99 2.18, Cl100 2.23", "Cl100": "Al98 2.23, Hf73 2.70"}, "bader_charges_e": {"Hf73": 2.65, "F77": -0.86, "Al98": 2.46, "Cl100": -0.8, "sum over the atoms from the gas": 0.13}, "gap_eV": {"r²SCAN+rVV10": 4.32, "HSE06-D3(BJ)": 5.42}, "dipole_e_Å": -0.2, "other_bonds_since_the_reactants": "Hf73–Cl99, Hf73–Cl100 and F77–Al98 formed, and Hf73–F77 parted"}, {"state": "the path's start", "is": "a minimum", "energy_eV": -1.76, "lengths_Å": {"Cl100–Hf55": 4.2, "Al98–F97": 1.81, "Al98–Cl100": 2.12, "F97–Hf55": 2.07}, "other_bonds_since_the_reactants": "Hf74–Cl99 formed"}, {"state": "saddle 1", "is": "a saddle", "energy_eV": -1.72, "lengths_Å": {"Cl100–Hf55": 3.44, "Al98–F97": 1.79, "Al98–Cl100": 2.15, "F97–Hf55": 2.09}, "angles_deg": {"Al98–Cl100–Hf55": 72, "F97–Hf55–Cl100": 56, "Cl100–Al98–F97": 93, "Hf55–F97–Al98": 125}, "imaginary_wavenumber_per_cm": 39, "stiff_vibrations_per_cm": [1444, 1447, 3029, 3099, 3104], "bonded_neighbours_Å": {"Hf55": "O81 1.89, F72 2.00, F96 2.07, F94 2.09, F97 2.09, F70 2.16", "F97": "Al98 1.79, Hf55 2.09", "Al98": "F97 1.79, C101 1.92, Cl100 2.15, Cl99 2.23", "Cl100": "Al98 2.15"}, "bader_charges_e": {"Hf55": 2.79, "F97": -0.84, "Al98": 2.46, "Cl100": -0.83}, "gap_eV": {"r²SCAN+rVV10": 4.36, "HSE06-D3(BJ)": 5.46}, "dipole_e_Å": -0.38, "other_bonds_since_the_reactants": "Hf74–Cl99 formed"}, {"state": "intermediate 1", "is": "a minimum", "energy_eV": -1.76, "lengths_Å": {"Cl100–Hf55": 2.85, "Al98–F97": 1.77, "Al98–Cl100": 2.21, "F97–Hf55": 2.15}, "other_bonds_since_the_reactants": "Hf74–Cl99 formed"}, {"state": "saddle 2", "is": "a saddle", "energy_eV": -1.73, "lengths_Å": {"Cl100–Hf55": 2.77, "Al98–F97": 1.77, "Al98–Cl100": 2.26, "F97–Hf55": 2.14}, "angles_deg": {"Al98–Cl100–Hf55": 80, "F97–Hf55–Cl100": 66, "Cl100–Al98–F97": 84, "Hf55–F97–Al98": 112}, "imaginary_wavenumber_per_cm": 55, "stiff_vibrations_per_cm": [1445, 1448, 3027, 3098, 3108], "bonded_neighbours_Å": {"Hf55": "O81 1.91, F72 2.02, F96 2.08, F94 2.09, F97 2.14, F70 2.16, Cl100 2.77", "F97": "Al98 1.77, Hf55 2.14", "Al98": "F97 1.77, C101 1.92, Cl99 2.24, Cl100 2.26", "Cl100": "Al98 2.26, Hf55 2.77"}, "bader_charges_e": {"Hf55": 2.78, "F97": -0.85, "Al98": 2.47, "Cl100": -0.79}, "gap_eV": {"r²SCAN+rVV10": 4.37, "HSE06-D3(BJ)": 5.47}, "dipole_e_Å": -0.26, "other_bonds_since_the_reactants": "Hf74–Cl99 formed"}, {"state": "intermediate 2", "is": "a minimum", "energy_eV": -1.86, "lengths_Å": {"Cl100–Hf55": 2.63, "Al98–F97": 1.8, "Al98–Cl100": 2.42, "F97–Hf55": 2.14}, "other_bonds_since_the_reactants": "Hf74–Cl99 and F95–Al98 formed"}, {"state": "saddle 3", "is": "a saddle", "energy_eV": -1.84, "lengths_Å": {"Cl100–Hf55": 2.58, "Al98–F97": 1.81, "Al98–Cl100": 2.51, "F97–Hf55": 2.13}, "angles_deg": {"Al98–Cl100–Hf55": 76, "F97–Hf55–Cl100": 70, "Cl100–Al98–F97": 76, "Hf55–F97–Al98": 105}, "imaginary_wavenumber_per_cm": 46, "stiff_vibrations_per_cm": [1447, 1452, 3020, 3093, 3101], "bonded_neighbours_Å": {"Hf55": "O81 1.93, F94 2.08, F72 2.09, F96 2.11, F70 2.12, F97 2.13, Cl100 2.58", "F97": "Al98 1.81, Hf55 2.13", "Al98": "F97 1.81, F95 1.90, F72 2.22, C101 1.93, Cl99 2.32, Cl100 2.51", "Cl100": "Al98 2.51, Hf55 2.58"}, "bader_charges_e": {"Hf55": 2.77, "F97": -0.85, "Al98": 2.5, "Cl100": -0.75}, "gap_eV": {"r²SCAN+rVV10": 4.24, "HSE06-D3(BJ)": 5.32}, "dipole_e_Å": -0.62, "other_bonds_since_the_reactants": "F72–Al98, Hf74–Cl99 and F95–Al98 formed"}, {"state": "the path's end", "is": "a minimum", "energy_eV": -2.1, "lengths_Å": {"Cl100–Hf55": 2.4, "Al98–F97": 1.81, "Al98–Cl100": 4.06, "F97–Hf55": 2.15}, "stiff_vibrations_per_cm": [1447, 1449, 3028, 3094, 3113], "bonded_neighbours_Å": {"Hf55": "O81 2.00, F94 2.09, F72 2.10, F96 2.11, F70 2.13, F97 2.15, Cl100 2.40", "F97": "Al98 1.81, Hf55 2.15", "Al98": "F95 1.78, F97 1.81, F72 1.82, C101 1.92, Cl99 2.44", "Cl100": "Hf55 2.40"}, "bader_charges_e": {"Hf55": 2.77, "F97": -0.84, "Al98": 2.52, "Cl100": -0.68}, "gap_eV": {"r²SCAN+rVV10": 4.39, "HSE06-D3(BJ)": 5.5}, "dipole_e_Å": -0.76, "other_bonds_since_the_reactants": "F72–Al98, Hf74–Cl99 and F95–Al98 formed, and F72–Hf74 and Hf74–F95 parted"}, {"state": "the surface after the step", "is": "a minimum", "lengths_Å": {"Cl100–Hf55": 2.35}, "bonded_neighbours_Å": {"Hf55": "O81 1.94, F72 2.06, F96 2.09, F70 2.14, F94 2.15, Cl100 2.35", "Cl100": "Hf55 2.35"}, "bader_charges_e": {"Hf55": 2.73, "Cl100": -0.63}, "gap_eV": {"r²SCAN+rVV10": 4.35, "HSE06-D3(BJ)": 5.45}, "band_edges_from_the_vacuum_eV": {"r²SCAN+rVV10": {"highest_filled": -7.21, "lowest_empty": -2.86}, "HSE06-D3(BJ)": {"highest_filled": -7.89, "lowest_empty": -2.44}}, "dipole_e_Å": -0.48}, {"state": "the leaving gas", "is": "a molecule of AlCH₃ClF", "lengths_Å": {"Al98–F97": 1.64}, "stiff_vibrations_per_cm": [1442, 1443, 3032, 3100, 3125], "bonded_neighbours_Å": {"F97": "Al98 1.64", "Al98": "F97 1.64, C101 1.92, Cl99 2.09"}, "bader_charges_e": {"F97": -0.89, "Al98": 2.44}, "homo_lumo_gap_eV": {"r²SCAN+rVV10": 6.89, "HSE06-D3(BJ)": 7.4}}]}, "structures": {"about": "Positions in Å of the reacting groups and the atoms that hold them, with the vacuum along +z. The minima and saddles are r²SCAN+rVV10's. The slab is periodic in its plane, so two bonded atoms may be printed a cell apart.", "the path's start": "Hf55 4.62 5.56 16.63; F70 6.75 5.72 16.94; F72 5.29 3.69 16.51; Hf74 4.67 1.62 15.98; O81 3.37 5.27 15.22; F94 3.14 6.93 17.14; F95 2.87 2.78 16.87; F96 5.44 7.15 15.64; F97 4.12 4.83 18.50; Al98 4.70 3.61 19.70; Cl99 5.08 1.68 18.62; Cl100 6.61 4.41 20.14; C101 3.31 3.38 21.01; H102 3.64 2.73 21.82; H103 3.02 4.34 21.46; H104 2.41 2.94 20.57", "saddle 1": "Hf55 4.61 5.57 16.71; F70 6.76 5.63 16.88; F72 5.23 3.67 16.59; Hf74 4.66 1.61 15.99; O81 3.42 5.31 15.26; F94 3.15 7.01 17.15; F95 2.82 2.66 16.85; F96 5.47 7.18 15.74; F97 3.57 4.70 18.30; Al98 4.29 3.64 19.55; Cl99 4.98 1.70 18.69; Cl100 6.03 4.89 19.77; C101 3.04 3.35 20.98; H102 3.48 2.75 21.78; H103 2.71 4.29 21.42; H104 2.16 2.82 20.63", "saddle 2": "Hf55 4.60 5.64 16.76; F70 6.76 5.56 16.84; F72 5.11 3.68 16.66; Hf74 4.68 1.58 15.99; O81 3.45 5.39 15.25; F94 3.17 7.13 17.12; F95 2.79 2.53 16.90; F96 5.52 7.24 15.82; F97 3.04 4.71 17.90; Al98 3.69 3.53 19.06; Cl99 4.93 1.71 18.68; Cl100 5.27 5.12 19.40; C101 2.40 3.16 20.43; H102 2.88 2.77 21.34; H103 1.84 4.06 20.71; H104 1.68 2.41 20.10", "saddle 3": "Hf55 4.57 5.73 16.84; F70 6.64 5.32 16.63; F72 4.80 3.65 16.84; Hf74 4.75 1.53 16.00; O81 3.51 5.49 15.25; F94 3.20 7.28 17.07; F95 2.58 2.61 17.08; F96 5.66 7.35 16.05; F97 2.86 4.91 17.80; Al98 3.44 3.39 18.58; Cl99 4.89 1.57 18.59; Cl100 5.11 5.12 19.29; C101 2.34 3.08 20.13; H102 2.95 2.97 21.03; H103 1.65 3.91 20.31; H104 1.75 2.17 20.02", "the path's end": "Hf55 4.56 6.04 17.06; F70 6.52 5.36 16.57; F72 4.76 4.01 17.57; Hf74 4.79 1.38 15.97; O81 3.45 5.51 15.48; F94 3.09 7.52 17.02; F95 2.28 2.99 17.24; F96 5.62 7.45 15.90; F97 2.95 5.28 18.26; Al98 3.32 3.54 18.58; Cl99 4.64 1.49 18.49; Cl100 5.47 6.95 19.08; C101 2.80 3.33 20.42; H102 3.66 3.50 21.08; H103 2.03 4.05 20.71; H104 2.44 2.32 20.63", "the deeper bound state": "Hf55 4.62 5.60 16.80; F70 6.78 5.65 16.94; F72 5.18 3.67 16.66; Hf73 7.87 0.21 15.20; Hf74 4.55 1.68 15.94; F77 6.45 -0.65 16.63; O81 3.30 5.24 15.42; F94 3.17 7.16 17.04; F96 5.47 7.17 15.73; F97 5.33 1.28 17.93; Al98 6.52 0.06 18.25; Cl99 8.42 1.04 17.81; Cl100 4.21 5.33 19.10; C101 6.27 -1.10 19.74; H102 5.28 -1.56 19.71; H103 7.01 -1.91 19.75; H104 6.35 -0.58 20.69"}, "notes_on_the_results": {"doubts": ["The path's start lies 0.60 eV above the adsorbed complex. No path up to it was converged, so a higher saddle may lie there.", "In the adsorbed complex, from which the barrier counts, the gas is bonded to Hf73 and F77 and not to the reacting site. In r²SCAN+rVV10 0.60 eV of that value is its move from there to the path's start."]}, "run_times": ["search for a molecule's low forms with the learned potential OrbMol-v2, 2 runs (7 atoms): 12 to 16 s each on 8 vCPUs (AMD EPYC).", "search for the step's paths with the learned potential PET-MAD and D3(BJ) (104 atoms): 3,661 s on 16 vCPUs (Intel Xeon).", "r²SCAN+rVV10 relaxation, with the learned potential PET-MAD choosing the steps, 20 runs (97 to 104 atoms): 52 to 349 s each on 16 vCPUs (AMD EPYC, AMD EPYC 9755).", "r²SCAN+rVV10 single point, with a search for lower electronic states, 27 runs (97 to 104 atoms): 105 to 340 s each on 16 vCPUs (AMD EPYC, AMD EPYC 9755, Intel Xeon, Intel Xeon 6975P-C).", "r²SCAN+rVV10 relaxation of a molecule in the DFT code, with the learned potential PET-MAD choosing the steps, 3 runs (7 atoms): 19 to 129 s each on 8 vCPUs (AMD EPYC, Intel Xeon).", "r²SCAN+rVV10 single point of a molecule in the DFT code, with a search for lower electronic states, 5 runs (7 atoms): 25 to 87 s each on 8 vCPUs (AMD EPYC, Intel Xeon).", "r²SCAN+rVV10 search for saddles and their ends in the DFT code, with the learned potential PET-MAD choosing the steps (104 atoms): 2,860 s on 16 vCPUs (AMD EPYC).", "rev-vdW-DF2 single point of a molecule in the DFT code, with a search for lower electronic states, 4 runs (7 atoms): 22 to 83 s each on 8 vCPUs (AMD EPYC, Intel Xeon).", "RPBE single point of a molecule in the DFT code, with a search for lower electronic states, 4 runs (7 atoms): 15 to 42 s each on 8 vCPUs (AMD EPYC, Intel Xeon).", "HSE06-D3(BJ) single point of a molecule in the DFT code, with a search for lower electronic states, 4 runs (7 atoms): 30 to 90 s each on 8 vCPUs (AMD EPYC, Intel Xeon).", "ωB97M-V single point of a molecule in the DFT code, with a search for lower electronic states, 2 runs (7 atoms): 51 to 91 s each on 8 vCPUs (AMD EPYC, AMD EPYC 9755).", "rev-vdW-DF2 single point, with a search for lower electronic states, 5 runs (97 to 104 atoms): 68 to 150 s each on 16 vCPUs (AMD EPYC, AMD EPYC 9755).", "RPBE single point, with a search for lower electronic states, 5 runs (97 to 104 atoms): 40 to 115 s each on 16 vCPUs (AMD EPYC, AMD EPYC 9755).", "HSE06-D3(BJ) single point, with a search for lower electronic states (97 atoms): 26 s on one H200.", "ωB97M-V single point, with a search for lower electronic states (97 atoms): 52 s on one H200.", "rev-vdW-DF2 single points on 6 structures in the DFT code, with a search for lower electronic states (104 atoms): 476 s on 16 vCPUs (AMD EPYC).", "RPBE single points on 6 structures in the DFT code, with a search for lower electronic states (104 atoms): 691 s on 16 vCPUs (Intel Xeon).", "HSE06-D3(BJ) single points on 6 structures in the DFT code, with a search for lower electronic states (104 atoms): 168 s on one H100.", "ωB97M-V single points on 6 structures in the DFT code, with a search for lower electronic states (104 atoms): 364 s on one H100.", "r²SCAN+rVV10 force constants by finite differences in the DFT code, 8 runs (97 to 104 atoms): 500 to 2,830 s each on 16 vCPUs (AMD EPYC, AMD EPYC 9755, Intel Xeon, Intel Xeon 6975P-C).", "r²SCAN+rVV10 force constants by finite differences in the DFT code, 2 runs (7 atoms): 154 to 380 s each on 8 vCPUs (AMD EPYC, Intel Xeon).", "search for bound states with the learned potential PET-MAD and D3(BJ), 2 runs (104 atoms): 322 to 485 s each on 16 vCPUs (AMD EPYC, AMD EPYC 9755).", "HSE06-D3(BJ) single point, with a search for lower electronic states, 4 runs (97 to 104 atoms): 20 to 33 s each on one H100.", "ωB97M-V single point, with a search for lower electronic states, 4 runs (97 to 104 atoms): 52 to 79 s each on one H100.", "search for low forms with the learned potential PET-MAD and D3(BJ), 2 runs (92 to 97 atoms): 934 to 3,118 s each on 16 vCPUs (AMD EPYC).", "search for low forms with the learned potential PET-MAD and D3(BJ), 2 runs (92 to 97 atoms): 1,340 to 1,864 s each on 32 vCPUs (AMD EPYC, Intel Xeon).", "r²SCAN+rVV10 relaxation of a molecule in the DFT code, with the learned potential OrbMol-v2 choosing the steps, 2 runs (7 atoms): 20 to 31 s each on 16 vCPUs (AMD EPYC).", "a run of the DFT code that needed more memory, 2 runs (7 atoms): 47 to 75 s each on 8 vCPUs (AMD EPYC).", "ωB97M-V single point of a molecule in the DFT code, with a search for lower electronic states, 2 runs (7 atoms): 16 to 18 s each on one H200."]}